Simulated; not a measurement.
{"formula": "Sc2CoNiGa", "space_group": "Imm2", "property": "altermagnetism and spin splitting", "method": {"name": "r²SCAN", "program": "dft", "known_error": "Its classing of a given order agreed with a second analysis for all 137 antiferromagnets in our tests, so it is as sure as the calculated order and structure."}, "notes": ["The remaining notes are on the crystal's structure and ground state.", "r²SCAN puts the magnetic metals Cr, Fe and Co too low in energy beside many of their compounds, so one that has been made can seem unstable, most of all where that element is among its competing phases."], "caution": "The crystal's structure or ground state is in some doubt; see the notes after the results.", "values": {"is_altermagnet": false, "largest_spin_moment_within_a_sphere_μB": 0.37}, "structure": {"cell": {"a": 4, "b": 7.554, "c": 5.172}, "sites": [["Sc", "4d", 0, 0.2964, 0], ["Co", "2a", 0, 0, 0.2778], ["Ni", "2a", 0, 0, 0.7329], ["Ga", "2b", 0, 0.5, 0.5078]], "relaxed_in": "r²SCAN", "starting_structure": "a calculated one from the Open Quantum Materials Database"}, "ground_state": {"method": "r²SCAN", "program": "dft", "energy_above_hull_meV_per_atom": 44, "magnetic_order": "antiferromagnetic", "kind_of_order_is_decided_in_this_method": false}, "notes_on_the_results": {"notes": ["In the calculated order, spins are opposed in all of the Co–Co pairs at 4.00 Å and in half at 5.00 Å. The real crystal's pattern can be another.", "It isn't an altermagnet, since a translation takes one spin's atoms to the other's, which makes the two spins' bands the same at every k-point. None of the orders that were searched is one.", "The remaining notes are on the crystal's structure and ground state.", "The magnetic order is undecided, since the lowest states are too close to rank with confidence. Only some starts reach its moments, and DFT often gives such a metal moments that the real one lacks, so this one's may not be real."]}}